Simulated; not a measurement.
{"formula": "InBr", "space_group": "Cmcm", "property": "relaxed structure and ground state", "method": {"name": "r²SCAN+D3", "program": "dft", "in_general": "The crystal is relaxed with density functional theory in a plane-wave PAW code, using r²SCAN+D3, with spin. That is r²SCAN, a meta-GGA functional, with the D3(BJ) correction for dispersion forces. DFT starts from a learned potential's guess (PET-MAD or PET-OMat) where that lies near the starting structure, and from the starting structure too where the guess goes far. A few collinear magnetic orders are tried wherever a moment survives, and the relaxation keeps the starting symmetry unless such an order lowers it. All this is at 0 K, for perfectly ordered crystals, without zero-point energy, spin–orbit coupling or a Hubbard U. D3 adds an attraction between pairs of atoms, whose strength goes by their elements and their numbers of neighbours. It is used with Becke–Johnson damping and without its three-body term. D4 has one, but its pair terms differ too, since they depend on charges and have other fitted numbers. In the binding between layers, chains or molecules, that difference outweighed the triples in about half of 38 crystals that we compared. For some elements the pairs' strength can change abruptly with the number of neighbours, which put steps of up to 75 meV per atom in the energies of their measured crystals as we scaled the cells. Such steps turned up with Cr, Mn, Fe, Co, Ni, Ge, Mo, Tc, Ru, Pd, In, Sn, W, Re, Tl and Pb, though seldom with some of them."}, "notes": ["The dispersion term of r²SCAN+D3 can change abruptly with an atom's number of neighbours. As we scaled measured crystals' cells, this put steps of up to 5 meV per atom in the energies of some with In. We didn't check this crystal or its elements' references for such a step. One could make its cell and energy wrong."], "values": {"volume_Å3_per_atom": 31.44, "density_g_per_cm3": 5.14, "formation_energy_eV_per_atom": -0.75, "band_gap_eV": 1.08, "least_direct_gap_eV": 1.5, "magnetic_order": "none"}, "structure": {"cell": {"a": 4.539, "b": 12.247, "c": 4.524}, "sites": [["In", "4c", 0, 0.1049, 0.25], ["Br", "4c", 0, 0.3482, 0.25]], "relaxed_in": "r²SCAN+D3", "starting_structure": "a measured one from the Crystallography Open Database", "before_relaxation": {"space_group": "Cmcm", "cell": {"a": 4.46, "b": 12.39, "c": 4.73}, "sites": [["In", "4c", 0, 0.114, 0.25], ["Br", "4c", 0, 0.34, 0.25]]}}, "measured": ["Measured at an unlisted temperature: a = 4.460 Å, b = 12.390 Å and c = 4.730 Å (Wyckoff, Crystal Structures, volume 1, 1963; COD 9008982). The relaxed volume is 3.8% smaller. In the measured cell, the relaxed fractional coordinates put every atom within 0.12 Å of its measured place."], "notes_on_the_results": {"notes": ["Relaxed InBr: space group Cmcm, 4 atoms in the primitive cell, 31.44 Å³ per atom, 5.14 g/cm³", "Neighbours: In has 5 Br (1 at 2.98 and 4 at 3.26 Å) and 2 In at 3.42 Å [2 more Br at 3.88 Å]. Br has 5 In (1 at 2.98 and 4 at 3.26 Å).", "The strongest bonds, judged by their lengths, began as separate groups or atoms and now form a three-dimensional network. A bond that joins them, In–In, has shortened from 3.68 to 3.42 Å.", "Formation energy: −0.750 eV per atom, from fcc In (space group Fm-3m, not its usual form) and solid Br₂ (space group Cmce).", "Magnetism: no moments survive from a start with parallel spins.", "Band gap (r²SCAN+D3): 1.08 eV, indirect, from a point near k = (0.53, 0.08, 0) to a point near k = (0, 1, 0.33). The least direct gap is 1.50 eV, at a point near k = (0, 0.99, 0.32). Here k is in the reciprocal axes of the conventional cell."]}, "run_times": {"this_calculation": ["r²SCAN+D3 single point (4 atoms, 64 k-points, spin-polarised): 11 s on 4 vCPUs (Intel Xeon).", "r²SCAN+D3 relaxation, 2 runs (4 atoms): 13 s (64 k-points, 9 steps) and 13 s (288 k-points, 4 steps) on 4 vCPUs (AMD EPYC).", "r²SCAN+D3 single point with band energies, 3 runs (4 atoms, 72 k-points): from 3 s (bands at 11 k-points) to 9 s (bands at 100 k-points) on 4 vCPUs, summing to 17 s.", "s-dftd3, D3 dispersion energies at several volumes (4 atoms): 1 s on 4 vCPUs (Intel Xeon).", "Together these used 3.7 vCPU-minutes."]}}